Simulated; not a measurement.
{"step": "HCl* → Cl* + H*", "face": "D0₂₃-ZrAl₃(110)", "about": "Part of a network of reactions for the thermal atomic layer deposition of ZrAl3 on itself. The slab was cut from the crystal at rev-vdW-DF2's lattice (a = 4.007, c = 17.296 Å), and is 8.6 Å thick, with its lowest 57% of atoms held and Al outermost. In rev-vdW-DF2 it had the lowest surface energy of 26 endings of 5 low-index faces that aren't polar, each in its smallest cell, at chemical potentials midway between those of the film's equilibria with its two neighbouring solids. In rev-vdW-DF2's tests of this slab with Cl, CO and an adatom, a finer k-mesh than the energies' moved an energy of adsorption by up to 0.03 eV (1.9%), a wider cell (where the site was the same) by 0.01 eV (0.7%), and more held layers by 0.05 eV (3.6%), where the percentages are of those energies' mean size. The film is taken to be this form of the crystal, though it may grow in another, or be amorphous.", "method": "Plane-wave PAW DFT in our DFT code. rev-vdW-DF2 made the structures and vibrations, from starts that learned potentials proposed, and r²SCAN+rVV10, optB88-vdW and RPBE are single points on those structures. optB88-vdW is close kin to rev-vdW-DF2, so their agreement shows little, and RPBE has no dispersion, so it binds large fragments too weakly. A star marks what is adsorbed. Each fragment is alone in its cell on a clean face, where a film that grows is crowded and rough. Energies are electronic, with no zero-point energy unless they say so. The slab is Al66Zr18, with its lowest 48 atoms held, in a cell of 1.47 nm² by 25 Å, with a dipole correction. Its k-mesh is 2×2 shifted for structures and 3×3 shifted for energies, which are extrapolated from a Gaussian smearing of 0.2 eV. Each energy had a search for lower electronic states. rev-vdW-DF2's also tested for a magnet, and the other methods have spin only where it found one. Wavenumbers are with the slab held still, so by the reduced mass the stretch of a bond to one of its atoms is too low, by up to about half where that atom is much the lighter. Reactants and products are each at their lowest found, and apart, from runs that aren't among those timed here. Free molecules and solids were relaxed in rev-vdW-DF2 too, in cells and meshes of their own, and each method has one cutoff for them and the slab. Atoms count as bonded within 1.22 times the sum of their covalent radii plus 0.1 Å, and hollows of different stacking aren't told apart.", "search": "The learned potential PET-MAD began 18 scans and 40 guesses with the bonds half made, and refined the lowest, which it also tried at 24 other places. Another learned potential climbed from 32 copies of the lowest tops. DFT tried 4 of the lowest paths, and a lower one may exist. Moves between sites and conformers are taken to be faster than the step. One calculator jumped between all these structures, which is the likely cause of any warning on its trajectory's energy.", "known_errors": ["Against 15 barriers of small molecules on Ru, Rh, Ir and NiAl, derived from measurements (three are those of functionals that match molecular beams, one of them RPBE), the mean absolute error was 0.41 eV (46% of the mean size) in rev-vdW-DF2, 0.50 (55%) in r²SCAN+rVV10, 0.35 (39%) in optB88-vdW and 0.16 (18%) in RPBE. On average rev-vdW-DF2 put the 7 from the gas 0.56 eV (77%) too low, the 5 splittings on the surface 0.29 eV (31%) too low and the 3 recombinations 0.28 eV (22%) too high. In rev-vdW-DF2, 29 differences between them of over 0.2 eV (0.87 on average) were 58% off, and 86% had the right sign. So rev-vdW-DF2 missed our pass mark (0.2 eV and 25%, with differences under 50% off and 85% right in sign). RPBE met it. Trends between faces are barely tested. No measured case had a halogen, a precursor or a large ligand, or was on Mo or a silicide.", "A random 162 steps were searched again on PET-MAD alone, about three times as hard and from another seed. In rev-vdW-DF2 its top was over 0.1 eV lower (about 14% of a typical barrier) in 24, and that much higher in 11. Only 10 of the lower ones were converged saddles that lead to the products, and those were at most 0.5 eV lower.", "As a test of the program alone, VASP made r²SCAN+rVV10 single points on the same structures for 1099 steps of smaller fragments without spin. Its barriers differed from our DFT code's by a mean 0.004 eV (0.6% of their mean size), and by at most 0.03."], "outcome": "The top is a saddle that was converged on DFT's forces, with a negative curvature along its mode. DFT relaxations from its two sides gave the structures before and after it. Those could stop at 0.05 eV/Å, so either may be a shelf and no true minimum.", "top_above_the_reactants_eV": {"rev-vdW-DF2": 0.07, "r²SCAN+rVV10": 0.1, "optB88-vdW": 0.1, "RPBE": 0.21, "range": "0.14 eV, 117% of their mean size (0.03 eV without RPBE)"}, "top_above_the_free_molecule_eV": {"rev-vdW-DF2": -0.19, "r²SCAN+rVV10": -0.15, "optB88-vdW": -0.19, "RPBE": 0.17, "range": "0.36 eV, 206% of their mean size (0.04 eV without RPBE)", "signs": "differ, but only by RPBE's"}, "reaction_energy_eV": {"rev-vdW-DF2": -1.85, "r²SCAN+rVV10": -1.98, "optB88-vdW": -1.88, "RPBE": -1.66, "range": "0.32 eV, 17% of their mean size (0.13 eV without RPBE)", "signs": "agree"}, "rates": {"about": "By transition-state theory, at kT/h over the highest in free energy of the top and the two sides, with no tunnelling, diffusion or count of equivalent paths. Where two fragments meet, a constant is per site, and is to be multiplied by both coverages. The adsorbate's atoms vibrate harmonically on a rigid slab, with imaginary modes and those under 50 cm⁻¹ raised to that, which understates the entropy of what is loosely bound.", "°C": [200, 300, 400], "forward": {"rev-vdW-DF2_zero_point_change_to_the_top_eV": -0.08, "rev-vdW-DF2_prefactor_over_the_top_at_300_°C_per_s": "4.0e+11", "log10_rate_constant_per_s": {"rev-vdW-DF2": [11.8, 11.7, 11.7], "r²SCAN+rVV10": [11.5, 11.5, 11.5], "optB88-vdW": [11.5, 11.5, 11.5], "RPBE": [10.3, 10.5, 10.7], "range": [1.5, 1.2, 1.0], "range_without_RPBE": [0.3, 0.2, 0.2]}}, "backward": {"rev-vdW-DF2_zero_point_change_to_the_top_eV": -0.08, "rev-vdW-DF2_prefactor_over_the_top_at_300_°C_per_s": "1.7e+13", "log10_rate_constant_per_s": {"rev-vdW-DF2": [-6.4, -2.9, -0.5], "r²SCAN+rVV10": [-8.1, -4.3, -1.7], "optB88-vdW": [-7.1, -3.5, -0.9], "RPBE": [-6.0, -2.6, -0.2], "range": [2.1, 1.7, 1.5], "range_without_RPBE": [1.7, 1.4, 1.2]}}, "from_the_gas": {"about": "Of an ideal gas that is trapped at every collision, and then either leaves or takes this step, on 15 sites a nm².", "collisions_per_site_and_s_at_10_Pa": [13000.0, 12000.0, 11000.0], "log10_chance_per_collision": {"rev-vdW-DF2": [-0.1, -0.2, -0.4], "r²SCAN+rVV10": [-0.2, -0.4, -0.6], "optB88-vdW": [-0.1, -0.3, -0.4], "RPBE": [-3.3, -3.0, -2.8], "range": [3.2, 2.8, 2.4], "range_without_RPBE": [0.1, 0.2, 0.2]}}}, "in_rev-vdW-DF2": {"apart": {"HCl*": "no bond to the slab", "Cl*": "Cl to 2 Al", "H*": "H to 2 Al"}, "along_the_path": {"before": {"eV_against_the_top_on_the_structures_mesh": -0.07, "parting_Cl1–H2_Å": 1.32, "bonded": "no bond to the slab"}, "top": {"eV_against_the_top_on_the_structures_mesh": 0.0, "parting_Cl1–H2_Å": 1.48, "bonded": "Cl to 1 Al"}, "after": {"eV_against_the_top_on_the_structures_mesh": -1.42, "parting_Cl1–H2_Å": 3.32, "bonded": "Cl to 1 Al; H to 1 Al and 1 Zr"}}, "at_the_top": {"bonds_to_the_slab_Å": {"Cl1–Al(s)": [2.6]}, "own_bonds_Å": {"Cl1–H2": 1.48}, "bader_charge_e": -0.4, "bader_charges_e": {"Cl1": -0.52, "H2": 0.12}, "work_function_eV": {"clean": 4.21, "with_it": 4.34}, "largest_move_of_a_slab_atom_Å": 0.1, "wavenumbers_cm-1": "291i 57 88 391 462 684", "structure_Å": "Cl1 0.00 0.00 2.09; H2 -0.88 0.62 1.08; Al(s) 0.90 -0.76 -0.23"}}, "notes": ["No barrier was sought between the gas and its adsorbed state."], "run_times": ["a search for a fragment's poses with the learned potential PET-MAD (86 atoms): 118 s on 16 vCPUs (AMD EPYC).", "a search for a step's saddles with the learned potential PET-MAD (86 atoms): 1,040 s on 16 vCPUs (Intel Xeon).", "rev-vdW-DF2 search for a saddle and its ends in our DFT code, with the learned potential PET-MAD choosing the steps, 2 runs (86 atoms): 381 to 423 s each on 16 vCPUs (AMD EPYC).", "rev-vdW-DF2 relaxation of a slab in our DFT code (84 atoms): 34 s on 16 vCPUs (Intel Xeon).", "rev-vdW-DF2 single point on a slab in our DFT code, with a search for lower electronic states, 3 runs (84 to 86 atoms): 63 to 272 s each on 16 vCPUs (AMD EPYC, Intel Xeon).", "r²SCAN+rVV10 single point on a slab in our DFT code, with a search for lower electronic states, 2 runs (84 to 86 atoms): 99 to 105 s each on 16 vCPUs (AMD EPYC).", "optB88-vdW single point on a slab in our DFT code, with a search for lower electronic states, 2 runs (84 to 86 atoms): 56 to 58 s each on 16 vCPUs (AMD EPYC, Intel Xeon).", "RPBE single point on a slab in our DFT code, with a search for lower electronic states, 2 runs (84 to 86 atoms): 31 to 41 s each on 16 vCPUs (AMD EPYC).", "searches for saddles and their ends with a learned potential, and not DFT (86 atoms): 22 s on one shared H100.", "rev-vdW-DF2 force constants of an adsorbate by finite differences in our DFT code (86 atoms): 274 s on 16 vCPUs (Intel Xeon)."]}